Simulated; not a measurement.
{"formula": "V2Si2O7", "space_group": "P-1", "property": "quasiparticle band gap", "method": {"name": "G₀W₀ from r²SCAN, without phonons or spin–orbit coupling, but for the values that name the coupling", "program": "VASP 6.6.1", "known_error": "In our tests on 16 magnetic insulators of 3d metals, G₀W₀ from r²SCAN missed the measured gap, mostly an optical one, by 0.35 eV on average and by 1.1 at worst, and was usually too narrow."}, "notes": ["The d orbitals of V are filled as in the ground state, but neither r²SCAN nor G₀W₀ has a U.", "Whether the gap is direct is judged in the zone of the magnetic cell, which is twice as large as the crystal's primitive cell and folds its bands.", "Excitations within a partly filled d shell can absorb light far below this gap.", "VASP gives the quasiparticle levels, in the ground state's magnetic order, and our own scripts extrapolate them in k-points and basis and interpolate them between k-points.", "The remaining notes are on the crystal's structure and ground state.", "r²SCAN+U can choose the wrong magnetic order, or give one to a crystal that really has none."], "caution": "Some of these results are doubtful; see the notes after them.", "values": {"band_gap_eV": 2.6, "gap_type": "direct, or nearly so", "least_direct_gap_eV": 2.6, "numerical_error_eV": 0.2, "band_gap_with_spin_orbit_eV": 2.59, "band_gap_in_r²SCAN_eV": 1.03, "quasiparticle_weight_at_valence_top": 0.7, "quasiparticle_weight_at_conduction_bottom": 0.68}, "structure": {"cell": {"a": 4.639, "b": 5.112, "c": 5.32, "alpha": 105.67, "beta": 96.41, "gamma": 97.98}, "sites": [["V", "2i", 0.4905, 0.3236, 0.6914], ["Si", "2i", 0.095, 0.7724, 0.7707], ["O", "1a", 0, 0, 0], ["O", "2i", 0.2252, 0.4027, 0.3922], ["O", "2i", 0.2888, 0.9319, 0.6031], ["O", "2i", 0.2901, 0.5921, 0.9131]], "relaxed_in": "r²SCAN+U (U = 1 eV on V)", "starting_structure": "a calculated one from the Alexandria database"}, "ground_state": {"method": "r²SCAN+U", "program": "our DFT code", "energy_above_hull_meV_per_atom": 44, "band_gap_eV": 1.67, "magnetic_order": "antiferromagnetic"}, "notes_on_the_results": {"notes": ["Other k-points, in another valley or along a flat band, lie so near an edge in energy that whether the gap is direct is too close to tell.", "By their charge within the atoms' spheres, the states at the top are 72% V d and 14% O p, and those at the bottom 77% V d. In these runs r²SCAN's own gap is 1.03 eV. The electrons' permittivity ε∞, in the RPA on r²SCAN's orbitals, is 3.8 on the finest mesh. The quasiparticles' weights Z are 0.70 at the top and 0.68 at the bottom.", "Convergence: meshes of 8 and 12 k-points, with the screening and the empty bands cut off at 100 eV, put the two edge states 2.84 eV apart. Extrapolating the mesh changes that by +0.01 eV, and extrapolating the basis by −0.26 eV. These steps are numerical, and only their sum is G₀W₀'s gap. The basis's effect was found on a coarse mesh, in the chemical cell with parallel spins, with cutoffs of up to 400 eV, and carried to these states by a fit on their orbitals. The gap's numerical error is about ±0.20 eV, mostly from the basis.", "With spin–orbit coupling and the spins along c, the gap is 2.59 eV. The shifts are those of like states in PBEsol+U, at the edges' k-points and others near them in energy. They are found in a fixed potential, so any reordering of the d orbitals is left out. Self-consistent r²SCAN+U was tried first, but didn't finish, or didn't reach this state or find its like levels.", "The remaining notes are on the crystal's structure and ground state.", "Learned potentials relaxed some other structures of this formula and put them higher, and DFT didn't calculate them, so one may still be lower."]}, "run_times": {"this_property": ["Our DFT code, r²SCAN+U single point with band energies (22 atoms, 168 k-points, bands at 5 k-points, spin-polarised): 19 s on 16 vCPUs (AMD EPYC)."]}}